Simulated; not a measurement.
{"formula": "CaZrO3", "space_group": "Pnma", "property": "point defect", "of": {"defect": "Fe on Zr's site"}, "method": {"name": "HSE06 supercell at one k-point, with the atoms relaxed from where r²SCAN left them after a search in PBEsol, and corrected for its size, with r²SCAN's changes of energy in a larger supercell of 200 atoms", "program": "VASP 6.6.1, with our DFT code for the band gap and the permittivities, and pydefect 0.10.1 for the correction", "known_error": "Twelve levels of V to Ni in five semiconductors, none an oxide or halide, lay 0.2 eV too near the valence band on average and up to 0.75; those tests had no larger supercell and no relaxation in the hybrid."}, "notes": ["Charges from +2 to −4 were calculated, in a supercell of 80 atoms whose images lie 11.2 Å apart. There, at one mean-value k-point, away from Γ, VASP relaxed 52 defect structures with PBEsol, and then, with r²SCAN, the best at each charge that the defect held. A relaxation stops, often at its first step in the second functional, once it is predicted to gain under 4 meV more in the first or 8 meV in the second, and that gain is counted. One that runs out of steps may have up to 50 meV left. The size correction (after Kumagai and Oba) uses a static permittivity of 29 to 53 by axis.", "Where Fe has a partly filled d or f shell, its levels are less sure, since its starting structures and spins are r²SCAN's, and a hybrid too can misplace such a shell.", "Only the nearest neighbours are listed, so longer bonds may be left out.", "The remaining notes are on the crystal's structure and ground state.", "The gap in r²SCAN is typically 20 to 30% too narrow, by our tests."], "caution": "Some of these results are doubtful; see the notes after them.", "values": {"host_band_gap_eV": 5.66, "stable_charges": [2, 1, 0, -1, -2], "transition_levels": [{"charges": "+2/+1", "above_valence_band_eV": 0.65, "below_conduction_band_eV": 5.02}, {"charges": "+1/0", "above_valence_band_eV": 1.22, "below_conduction_band_eV": 4.44}, {"charges": "0/-1", "above_valence_band_eV": 1.24, "below_conduction_band_eV": 4.42}, {"charges": "-1/-2", "above_valence_band_eV": 3.81, "below_conduction_band_eV": 1.85}], "capture_of_a_carrier": {"charge_before": -2, "captures": "hole", "zero_phonon_line_eV": 3.81, "relaxation_energy_eV": 1.13, "mean_phonon_energy_meV": 77, "huang_rhys_factor": 14.7, "classical_barrier_to_nonradiative_capture_eV": 1.6, "emission_peak_if_radiative_eV": 2.68, "emission_width_at_300_K_eV": 0.73}}, "structure": {"cell": {"a": 5.771, "b": 8.013, "c": 5.579}, "sites": [["Ca", "4c", 0.0516, 0.25, 0.4862], ["Zr", "4a", 0, 0, 0], ["O", "4c", 0.4583, 0.25, 0.6078], ["O", "8d", 0.2002, 0.5573, 0.6975]], "relaxed_in": "r²SCAN", "starting_structure": "a measured one from the Crystallography Open Database"}, "ground_state": {"method": "r²SCAN", "program": "our DFT code", "energy_above_hull_meV_per_atom": 0, "magnetic_order": "none"}, "notes_on_the_results": {"notes": ["VASP then relaxed the perfect cell and six of the defect's structures in HSE06, on the same lattice. The perfect cell's atoms moved by up to 0.01 Å, which gained 0.03 eV, and the defect's structures were given the same moves beforehand. The valence-band top is the perfect cell's highest level, moved by r²SCAN's step from its k-point to the true top. The gap of 5.66 eV is HSE06's by our DFT code on r²SCAN's structure, plus the 0.02 eV by which relaxing widened it at the cell's k-point.", "With r²SCAN, VASP also relaxed the states that are stable or nearly so in a larger supercell, of 200 atoms whose images lie 14.9 Å apart, and corrected them likewise. That changed their energies by +0.03 eV at +2, −0.05 eV at +1, −0.07 eV at 0, −0.04 eV at −1 and −0.01 eV at −2. HSE06 wasn't run in that cell, and its energies at those charges are given the same changes.", "As the Fermi level rises through the gap, the defect's charge goes from +2 to +1, then 0, then −1, then −2. (+2/+1) lies 0.65 eV above the valence-band top and 5.02 eV below the conduction-band bottom. (+1/0) lies 1.22 eV above the valence-band top and 4.44 eV below the conduction-band bottom. (0/−1) lies 1.24 eV above the valence-band top and 4.42 eV below the conduction-band bottom. (−1/−2) lies 3.81 eV above the valence-band top and 1.85 eV below the conduction-band bottom.", "Counting from the valence-band top, the study from r²SCAN's energies, in HSE06's gap of 5.64 eV on r²SCAN's structure, has (+2/+1) at 0.72 eV; (+1/0) at 1.93 eV; (0/−1) at 1.96 eV; (−1/−2) at 4.15 eV.", "At a charge of −2, with four unpaired electrons and 94% of the atoms' spin on one Fe, it has 6 O at 2.14 to 2.17 Å, where Zr had 6 O at 2.10 Å. At a charge of −1, with five unpaired electrons and 87% of the atoms' spin on one Fe, it has 6 O at 2.06 Å, where Zr had 6 O at 2.10 Å. At a charge of 0, with four unpaired electrons and 91% of the atoms' spin on one Fe, it has 6 O at 1.87 to 2.07 Å, where Zr had 6 O at 2.10 Å. At a charge of +1, with three unpaired electrons and 93% of the atoms' spin on one Fe, it has 6 O at 1.89 to 1.93 Å, where Zr had 6 O at 2.10 Å. At a charge of +2, with four unpaired electrons and 73% of the atoms' spin on one Fe, it has 6 O at 1.81 to 1.92 Å, where Zr had 6 O at 2.10 Å.", "In HSE06 some of the charge is in a band at a charge of −3, so that state is left out.", "The defect's own relaxation in HSE06 gained 0.31 eV at +2, 0.01 eV at +1, 0.01 eV at 0, 0.00 eV at −1 and 0.02 eV at −2.", "At a charge of −2 the defect can capture a hole from the valence-band top, which frees 3.81 eV. The atoms then move, by 1.5 amu^½ Å in mass-weighted distance, and give 1.13 eV to phonons, so the emission peaks at 2.68 eV. Of that relaxation, 0.40 eV is the correction for the cell's size, mostly for the ions' polarisation beyond it. The motion and its forces are only those within the cell. By the forces that set off that motion, the phonons' mean energy is 77 meV, and so the Huang–Rhys factor is 15. That makes the band 0.69 eV wide at half its height in the cold, and 0.73 eV at 300 K. The two states' parabolas cross 1.6 eV up, which is the classical barrier to capture without light. Any error in HSE06's gap passes into these energies. Stiff modes rule the phonons' mean energy, so the Huang–Rhys factor is a lower bound. This isn't the light of a transition within Fe's own d or f shells, which wasn't calculated. In our one test, HSE06 put the emission of C in GaN 0.6 eV too low.", "The charge 0 is stable by only 0.01 eV, which is within this method's error, so it may not be stable at all. In the study in r²SCAN, the last hole at a charge of +2 is bound hardly more deeply, if at all, than one that traps itself in the perfect crystal, which gains 0.69 eV with its self-interaction avoided. So it may belong or pass to the host, and that charge may not be stable. HSE06 often makes so wide a gap too narrow, by a few tenths of an eV or, in the widest, by over 2 eV, so levels may lie further from one edge or both than is given, and one just inside the true gap may be missed.", "The remaining notes are on the crystal's structure and ground state.", "Learned potentials relaxed some other structures of this formula and put them higher, and DFT didn't calculate them, so one may still be lower."]}, "run_times": {"this_property": ["Our DFT code, r²SCAN single point (20 atoms, 36 k-points): 9 s on 4 vCPUs (Intel Xeon 6975P-C).", "Our DFT code, HSE06 single point with band energies (20 atoms, 24 k-points, bands at 5 k-points): 79 s on 16 vCPUs (Intel Xeon).", "Our DFT code, r²SCAN single point with band energies (20 atoms, 90 k-points, bands at 4 k-points): 9 s on 4 vCPUs (AMD EPYC 9R45).", "Our DFT code, r²SCAN DFPT Γ-point phonons, permittivity and Born charges with their ground state (20 atoms, 36 k-points, further k-points of its own for the field's response): 32 s on 16 vCPUs (AMD EPYC).", "pydefect, finite-size charge corrections, 55 runs: 2 to 4 s each on 4 vCPUs, summing to 2.1 min.", "Its runs, timed or not, include those on the perfect crystal, and the semilocal search for the defect's structures."]}}